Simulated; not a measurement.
{"formula": "AlAsO4", "space_group": "P3_121", "property": "phonon spectrum", "method": {"name": "harmonic phonons by finite displacements in r²SCAN", "program": "The DFT code for the forces and phonopy 4.13 for the interpolation, with our own scripts for the force constants and sums", "known_error": "In our tests of r²SCAN on insulators without moments, the highest optical frequency at Γ, without any longitudinal shift, was typically 1.3% from the measured one (91 crystals) and the entropy at 298 K 1.2% (62), with nine in ten within about 6 and 4%, but one soft polar mode was 30% too low."}, "notes": ["The force constants are from frozen waves at 4 distinct wavevectors, on a superlattice that is at least 10 Å across.", "The LO–TO splitting is from Born charges and ε∞ found by perturbation theory with r²SCAN.", "The optical frequencies at Γ are without the shift of the longitudinal modes.", "The sums over the modes are given whether or not the crystal survives to each temperature, and leave out anharmonicity and thermal expansion.", "An instability between the calculated wavevectors could be missed, as could a weak one to a uniform strain.", "The Debye temperature is that of a Debye spectrum with the same mean frequency, and can lie far from the usual one, which rests on the sound waves.", "The dispersion's lines are in the reciprocal axes of the conventional cell, and run from Γ up to the wave that doubles the primitive cell. A point with * is interpolated, which is least sure for the lowest branches, and can make a real mode imaginary. At ζ = 0 the longitudinal modes have their shift for that direction.", "The remaining notes are on the crystal's structure and ground state.", "The gap in r²SCAN is typically 20 to 30% too narrow, by our tests."], "values": {"has_imaginary_modes": false, "highest_frequency_cm-1": 1043, "optical_frequencies_at_gamma_cm-1": [49, 98, 98, 124, 124, 131, 135, 137, 137, 195, 195, 224, 253, 253, 256, 273, 305, 305, 329, 336, 336, 341, 363, 363, 385, 385, 407, 416, 448, 448, 571, 571, 581, 605, 612, 615, 615, 631, 631, 913, 918, 918, 928, 928, 929, 933, 978, 994, 994, 1028, 1028], "highest_longitudinal_frequency_at_gamma_cm-1": 1043, "frequencies_at_zone_boundary_cm-1": {"A": [37, 37, 55, 57, 72, 72, 110, 110, 119, 144, 160, 160, 179, 206, 206, 255, 255, 268, 302, 302, 303, 323, 323, 341, 355, 355, 364, 379, 403, 403, 435, 435, 459, 554, 595, 595, 613, 613, 616, 624, 624, 636, 914, 914, 921, 926, 931, 931, 983, 983, 1003, 1019, 1039, 1039], "M": [56, 69, 70, 94, 98, 113, 120, 125, 133, 151, 171, 179, 197, 208, 223, 231, 249, 263, 268, 281, 291, 313, 331, 338, 343, 345, 351, 354, 381, 386, 449, 450, 492, 550, 575, 583, 614, 623, 629, 631, 633, 665, 918, 923, 923, 926, 930, 933, 983, 997, 998, 1006, 1007, 1018], "L": [69, 76, 80, 86, 91, 102, 115, 118, 138, 156, 176, 187, 200, 210, 220, 230, 238, 254, 262, 294, 298, 308, 339, 340, 345, 345, 347, 349, 382, 384, 445, 453, 494, 550, 573, 584, 613, 616, 629, 635, 640, 662, 920, 920, 926, 927, 930, 931, 982, 997, 998, 1007, 1009, 1015]}, "dispersion_cm-1": {"(ζ, 0, 0)": {"ζ = 0": [0, 0, 0, 49, 98, 99, 123, 123, 131, 135, 137, 137, 195, 196, 224, 253, 256, 256, 273, 305, 313, 329, 336, 340, 341, 363, 379, 385, 407, 408, 416, 448, 450, 571, 577, 581, 605, 612, 615, 630, 631, 637, 913, 918, 928, 928, 929, 933, 978, 991, 994, 1025, 1028, 1035], "ζ = 1/4*": [46, 53, 69, 72, 80, 107, 116, 119, 134, 144, 161, 171, 194, 196, 220, 224, 250, 262, 273, 302, 311, 323, 329, 334, 347, 354, 362, 373, 380, 395, 438, 454, 471, 554, 573, 594, 599, 610, 627, 634, 638, 656, 918, 919, 926, 928, 929, 933, 987, 989, 995, 1008, 1021, 1026], "ζ = 1/2": [56, 69, 70, 94, 98, 113, 120, 125, 133, 151, 171, 179, 197, 208, 223, 231, 249, 263, 268, 281, 291, 313, 331, 338, 343, 345, 351, 354, 381, 386, 449, 450, 492, 550, 575, 583, 614, 623, 629, 631, 633, 665, 918, 923, 923, 926, 930, 933, 983, 997, 998, 1006, 1007, 1018]}, "(ζ, ζ, 0)": {"ζ = 0": [0, 0, 0, 49, 98, 99, 123, 123, 131, 135, 137, 137, 195, 196, 224, 253, 256, 256, 273, 305, 313, 329, 336, 340, 341, 363, 379, 385, 407, 408, 416, 448, 450, 571, 577, 581, 605, 612, 615, 630, 631, 637, 913, 918, 928, 928, 929, 933, 978, 991, 994, 1025, 1028, 1035], "ζ = 1/3*": [50, 74, 74, 82, 105, 105, 131, 131, 148, 157, 157, 165, 216, 216, 223, 232, 243, 243, 262, 297, 297, 313, 313, 328, 339, 343, 343, 374, 374, 385, 465, 476, 476, 543, 543, 612, 616, 619, 619, 646, 648, 648, 918, 924, 926, 926, 932, 932, 979, 997, 997, 1006, 1010, 1010], "ζ = 1/2": [56, 69, 70, 94, 98, 113, 120, 125, 133, 151, 171, 179, 197, 208, 223, 231, 249, 263, 268, 281, 291, 313, 331, 338, 343, 345, 351, 354, 381, 386, 449, 450, 492, 550, 575, 583, 614, 623, 629, 631, 633, 665, 918, 923, 923, 926, 930, 933, 983, 997, 998, 1006, 1007, 1018]}, "(0, 0, ζ)": {"ζ = 0": [0, 0, 0, 49, 98, 98, 123, 123, 131, 135, 137, 137, 195, 195, 224, 253, 253, 273, 277, 305, 305, 335, 336, 336, 341, 363, 363, 385, 385, 416, 427, 448, 448, 571, 571, 602, 612, 615, 615, 624, 631, 631, 913, 918, 918, 928, 928, 933, 978, 994, 994, 1028, 1028, 1043], "ζ = 1/4*": [22, 27, 38, 46, 84, 96, 111, 118, 120, 140, 149, 153, 184, 201, 217, 249, 263, 265, 289, 304, 306, 328, 329, 340, 348, 360, 364, 380, 393, 411, 430, 441, 455, 559, 584, 601, 612, 614, 616, 623, 627, 635, 913, 916, 920, 927, 930, 932, 980, 988, 1000, 1022, 1034, 1042], "ζ = 1/2": [37, 37, 55, 57, 72, 72, 110, 110, 119, 144, 160, 160, 179, 206, 206, 255, 255, 268, 302, 302, 303, 323, 323, 341, 355, 355, 364, 379, 403, 403, 435, 435, 459, 554, 595, 595, 613, 613, 616, 624, 624, 636, 914, 914, 921, 926, 931, 931, 983, 983, 1003, 1019, 1039, 1039]}}, "density_of_states": {"bin_width_cm-1": 100, "percent_of_modes": [9, 15, 13, 18, 6, 6, 11, 0, 0, 16, 6]}, "mean_frequency_cm-1": 466, "mean_frequency_by_element_cm-1": {"Al": 473, "As": 339, "O": 495}, "debye_temperature_of_the_mean_frequency_K": 894, "widest_gap_cm-1": 248, "branch_groups": [{"branches": 33, "range_cm-1": [0, 494], "kinetic_energy_percent": {"O": 67, "As": 20, "Al": 13}}, {"branches": 9, "range_cm-1": [539, 665], "kinetic_energy_percent": {"Al": 46, "O": 38, "As": 15}}, {"branches": 6, "range_cm-1": [913, 933], "kinetic_energy_percent": {"O": 84, "As": 10}}, {"branches": 6, "range_cm-1": [978, 1043], "kinetic_energy_percent": {"O": 88}}], "zero_point_energy_meV_per_atom": 86.6, "vibrational_free_energy_meV_per_atom": {"50 K": 86, "100 K": 85, "200 K": 76, "298 K": 61, "600 K": -16, "1000 K": -171}, "vibrational_entropy_J_per_K_mol_atoms": {"50 K": 1.6, "100 K": 4.9, "200 K": 11.6, "298 K": 17.5, "600 K": 31.1, "1000 K": 42.8}, "isochoric_heat_capacity_J_per_K_mol_atoms": {"50 K": 2.9, "100 K": 6.9, "200 K": 12.8, "298 K": 16.6, "600 K": 21.8, "1000 K": 23.7}, "isochoric_specific_heat_at_298_K_J_per_g_K": 0.6, "mean_on_site_force_constant_N_per_m": {"Al": 446, "As": 863, "O": 333}, "rms_displacement_along_one_axis_at_298_K_Å": {"Al": 0.097, "As": 0.094, "O": 0.124}, "rms_displacement_along_one_axis_at_0_K_Å": {"Al": 0.047, "As": 0.038, "O": 0.064}, "rms_displacement_by_axis_at_298_K_Å": {"Al": {"c": 0.101, "perpendicular to c": 0.095}, "As": {"c": 0.097, "perpendicular to c": 0.092}, "O": {"c": 0.125, "perpendicular to c": 0.123}}}, "structure": {"cell": {"a": 5.039, "c": 11.272}, "sites": [["Al", "3a", 0.458, 0, "1/3"], ["As", "3b", 0.456, 0, "5/6"], ["O", "6c", 0.1094, 0.7024, 0.2807], ["O", "6c", 0.1185, 0.7143, 0.7864]], "relaxed_in": "r²SCAN", "starting_structure": "a measured one from the Crystallography Open Database"}, "ground_state": {"method": "r²SCAN", "program": "dft", "energy_above_hull_meV_per_atom": 0, "magnetic_order": "none"}, "notes_on_the_results": {"notes": ["The zone's boundary is listed only where a wave doubles the cell. The softest mode there has 43% of its kinetic energy on As, 41% on O and 16% on Al, and moves the atoms mostly perpendicular to c."]}, "run_times": {"this_property": ["r²SCAN single point (18 atoms, 72 k-points): 10 s on 4 vCPUs (AMD EPYC).", "r²SCAN single point, 84 runs: from 8 s (18 atoms, 72 k-points) to 21 s (36 atoms, 36 k-points) on 16 vCPUs (AMD EPYC), summing to 22 min.", "r²SCAN DFPT permittivity and Born charges with their ground state (18 atoms, 50 k-points, further k-points of its own for the field's response): 10 s on 16 vCPUs (AMD EPYC).", "phonopy, phonon spectrum and thermal properties from given force constants (18 atoms): 5 s on 4 vCPUs (AMD EPYC).", "phonopy, phonon density of states from given force constants (18 atoms): 3 s on 4 vCPUs (AMD EPYC).", "phonopy, phonon dispersion from given force constants (18 atoms): 2 s on 4 vCPUs (AMD EPYC).", "Together these used 5.9 vCPU-hours."]}}